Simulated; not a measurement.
{"formula": "Sr2LaIrO6", "space_group": "P2_1/c", "property": "orbital make-up of the electronic states", "method": {"name": "r²SCAN, with Löwdin's projections of the states", "program": "our DFT code", "known_error": "In our tests on 61 crystals, our DFT code and VASP agreed within 0.05 eV on a centre and 1 point on a share nine times in ten, but another choice of orbitals often changes a share by 10 to 60% of itself, and typically moves a centre by 0.1 eV, or by 0.3 for an early metal's d and 0.7 for a metal's p."}, "notes": ["Our DFT code projects the states on free atoms' orbitals, made orthogonal by Löwdin's method, and our own script averages over energy, so counts and shares are approximate.", "A shell's centre is the mean energy of the middle 80% of its filled states, over all its element's atoms, and its marks are the means around their 10% and 90% points. Its count includes its share of the bonds, so a formally empty shell has one too.", "What a shell has below the lowest energy that is counted, as in the 2s bands of N, O and F, is left out, so its count can be short.", "Energies are from the Fermi level, and states are counted down to −12 eV. A shell may have gaps between its marks, so its centre is a mean and needn't be a level. Weight in a distant band can pull a mark far out, and the centre too.", "Densities of states are of both spins, and are converged to about 5%, except beside narrow peaks and in dips. Those at the Fermi level are averaged over about 0.1 eV, so beside a steep edge they take in its tail.", "The rest of the states lies in shells that aren't named, such as most elements' outer s, or in no orbital, as between the atoms. Most metals' empty p shells aren't projected on, so their neighbours' counts and shares take in part of that weight.", "The empty d shell of Sr is projected on for the shares, and not for the counts.", "The d shells of Sr and La are wide enough to take in part of the neighbours' states, so their weight in the filled states and at the Fermi level can be too high.", "The f shell of La is empty in the free atom, so its count is mixed in from other states, and its weight in the filled states and at the Fermi level depends much on the projection.", "These states are calculated without spin–orbit coupling, which would split Ir 5d.", "The remaining notes are on the crystal's structure and ground state.", "Without a U, r²SCAN can turn an insulating oxide or halide with moments into a metal.", "The magnetic orders were compared without spin–orbit coupling, which is strong on Ir, and can change which is lowest.", "r²SCAN can give a metal moments that are too large, or that the real one lacks, and can choose the wrong order."], "caution": "The crystal's structure or ground state is in some doubt; see the notes after the results.", "values": {"filled_shells": {"La 5d": {"electrons_per_atom": 1.3, "centre_eV": -3.86, "lower_mark_eV": -6.4, "upper_mark_eV": -1.6}, "La 4f": {"electrons_per_atom": 0.3, "centre_eV": -2.86, "lower_mark_eV": -5.3, "upper_mark_eV": -1.1}, "Ir 5d": {"electrons_per_atom": 6.3, "centre_eV": -4.58, "lower_mark_eV": -6.5, "upper_mark_eV": -0.5}, "O 2p": {"electrons_per_atom": 5.0, "centre_eV": -3.45, "lower_mark_eV": -6.0, "upper_mark_eV": -1.8}}, "states_at_the_fermi_level_per_eV_per_atom": 0.23, "mean_states_per_eV_per_atom_in_ranges_from_the_fermi_level": {"−1.5 to 0 eV": 0.26, "−0.3 to 0 eV": 0.26, "0 to 0.3 eV": 0.29, "0 to 1.5 eV": 0.13}, "shares_at_the_fermi_level_percent": {"Ir 5d": 55, "O 2p": 35, "La 5d": 4, "Sr 4d": 3, "La 4f": 1, "the rest": 3}, "states_at_the_fermi_level_per_eV_per_atom_of_its_element": {"Sr 4d": 0.031, "La 5d": 0.082, "La 4f": 0.028, "Ir 5d": 1.26, "O 2p": 0.13}}, "structure": {"cell": {"a": 5.883, "b": 5.994, "c": 10.114, "beta": 124.29}, "sites": [["Sr", "4e", 0.2676, 0.0473, 0.7526], ["La", "2a", 0, 0, 0], ["Ir", "2d", 0.5, 0, 0.5], ["O", "4e", 0.1835, 0.0284, 0.2761], ["O", "4e", 0.279, 0.6878, 0.0463], ["O", "4e", 0.3702, 0.2296, 0.0528]], "relaxed_in": "r²SCAN", "starting_structure": "a calculated one from the Alexandria database"}, "ground_state": {"method": "r²SCAN", "program": "our DFT code", "energy_above_hull_meV_per_atom": 34, "magnetic_order": "ferromagnetic"}, "notes_on_the_results": {"notes": ["Within 1.5 eV of the Fermi level the density of states, per eV and atom and averaged over about 0.1 eV, is highest (0.62) at +0.35 eV. It stays above half of that from +0.18 to +0.47 eV. Within 1.5 eV of the Fermi level it is lowest (0.000) at the upper end of that range.", "The remaining notes are on the crystal's structure and ground state.", "By the formula's charges, its Ir has four 5d electrons, and in an octahedron spin–orbit coupling usually leaves such an ion with no moment (J = 0). So the real crystal may well have no moments on Ir, and no order of them. In our tests K₂OsBr₆ and Ba₂YIrO₆ kept their moments even with the coupling, though both are really non-magnetic (Warzanowski et al., doi:10.1103/PhysRevB.108.125120, 2023; and Hammerath et al., arXiv:1707.06027, 2017)."]}, "run_times": {"this_property": ["Our DFT code, r²SCAN single point with density of states, 2 runs (20 atoms, 180 k-points, 968-point k-mesh for the density of states, spin-polarised): 2.3 to 2.4 min each on 16 vCPUs (AMD EPYC).", "Of these, the runs added for the analysis of the shells (methods run: r²SCAN) used 37 vCPU-minutes.", "Of these, the runs added for the analysis of the Fermi level (methods run: r²SCAN) used 38 vCPU-minutes.", "A calculation may also rest on runs that weren't added for it."]}}